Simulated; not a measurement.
{"formula": "K2Hf(BO3)2", "space_group": "R-3m", "property": "band gap", "method": {"name": "HSE06, without phonons or spin–orbit coupling, but for the values that name the coupling", "program": "dft", "known_error": "In our tests on crystals other than halides to which it gave 4 to 6 eV, HSE06 missed 14 measured band gaps by 0.4 eV on average, nearly always too narrow, and 28 edges of absorption by as much, either way."}, "notes": ["The change that spin–orbit coupling makes to the gap is from HSE06 made self-consistent with it."], "structure": {"cell": {"a": 5.273, "c": 17.444}, "sites": [["K", "6c", 0, 0, 0.2098], ["Hf", "3a", 0, 0, 0], ["B", "6c", 0, 0, 0.4034], ["O", "18h", 0.1507, 0.8493, 0.596]], "relaxed_in": "r²SCAN", "starting_structure": "a calculated one, made by putting other elements into a structure from the Materials Project or the Crystallography Open Database and relaxing it with the learned potential PET-OMat"}, "values": {"band_gap_eV": 5.84, "gap_type": "direct", "valence_top_at": "Γ", "conduction_bottom_at": "Γ", "least_direct_gap_eV": 5.84, "band_gap_with_spin_orbit_eV": 5.83, "least_direct_gap_with_spin_orbit_eV": 5.83}, "ground_state": {"method": "r²SCAN", "program": "dft", "energy_above_hull_meV_per_atom": 0, "band_gap_eV": 4.67, "band_gap_with_spin_orbit_eV": 4.65, "magnetic_order": "none"}, "run_times": {"this_property": ["HSE06 single point with band energies (11 atoms, 50 k-points, bands at 1 k-point): 7 s on 16 vCPUs (AMD EPYC).", "HSE06 single point (11 atoms, 25 k-points): 5 s on 16 vCPUs (AMD EPYC).", "HSE06+SOC single point (11 atoms, 25 k-points): 14 s on 16 vCPUs (AMD EPYC).", "Together these used 6.9 vCPU-minutes."]}}